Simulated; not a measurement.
{"material": "amorphous Si₇₃B₂₇ oxide", "family": "silicate glasses and oxynitrides", "design": {"base": "Si", "second": "B", "second_percent": 27, "third": null, "third_percent": 0, "fourth": null, "fourth_percent": 0, "nitrogen": 0}, "nominal_atomic_percent": {"B": 9.42, "O": 65.1, "Si": 25.48}, "method": "One cell of this glass, which learned potentials quenched from the melt and DFT then relaxed. One cell's values scatter about the glass's. Springs kept the hot anions from pairing. So fast a quench leaves more disorder than a real glass has, and the composition may really crystallise or unmix. VASP then calculated the cells in r²SCAN+rVV10 at one k-point, without spin. A cell counts as relaxed if no force is over 0.15 eV/Å. A learned potential proposes how the ions follow a strain or a field, and directions in which it slides are pinned. That can leave one cell's modulus a fifth too high. The moduli are Voigt's averages, an upper bound. Neighbours are counted within 1.32 times the cation's usual distance to its three nearest anions, and their means are over the cations. The mean bond length averages each kind of bond's median. The formation energy is from the elements' crystals and molecules, whose runs had their own cutoff and k-meshes, with no correction. The electrons' responses are plain r²SCAN's. The spectrum is of independent electrons on a finer mesh, with the empty bands raised by HSE06's shift. Tauc's line is fitted where α is 30,000 to 200,000 per cm, and no gap is given where it ends well below the cells' lowest transitions. The index is at 633 nm, from ε∞ in a finite field, with that spectrum's dispersion.", "check_against_measurements": {"summary": "Against measurements on dense films and bulk glasses of oxides and oxynitrides, this method's mean error, and its root-mean-square error in a change, were: density 1% low and 5% (45 cases); Young's modulus 18% low and 21% (29 cases); index 1% high and 3% (34 cases); dielectric constant κ 3% low and 37% (76 cases); Tauc gap 13% low and 23% (31 cases, and 1 with no value). Over amorphous materials of all sorts, they were 1% high and 2% for 50 bond lengths, and 1% high and 13% for 53 coordination numbers. No formation energy or thermal conductivity was compared.", "properties": {"density": {"bar": "met", "least_change_taken_as_resolved": "12%"}, "Young's modulus": {"bar": "missed, with an error in a change of 21% (23% among films), against a bar of 11% and 64% for predicting no change", "least_change_taken_as_resolved": "26%"}, "refractive index": {"bar": "missed, with an error in a change of 4.1% among films, against a bar of 3.5% and 19% for predicting no change", "least_change_taken_as_resolved": "7%"}, "dielectric constant κ": {"bar": "missed, with an error in a change of 37% (45% among films), against a bar of 15% and 90% for predicting no change", "least_change_taken_as_resolved": "57%"}, "Tauc gap": {"bar": "missed, with an error in a change of 23%, against a bar of 9% and 39% for predicting no change", "least_change_taken_as_resolved": "26%"}, "mean bond length": {"bar": "missed, with an error in a change of 2.7% among films, against a bar of 2% and 22% for predicting no change", "least_change_taken_as_resolved": "4%"}, "mean coordination number": {"bar": "missed, with an error in a change of 13% (15% among films), against a bar of 10% and 69% for predicting no change", "least_change_taken_as_resolved": "17%"}}}, "atoms_in_the_cell": {"B": 10, "O": 67, "Si": 26}, "density_g_per_cm3": 2.164, "youngs_modulus_gpa": 47.502, "mean_coordination": 3.722, "mean_bond_length_angstrom": 1.565, "formation_energy_ev_per_atom": -2.849, "static_dielectric_constant": 3.692, "refractive_index": 1.468, "tauc_gap_ev": 8.228, "bulk_modulus_gpa": 31.834, "shear_modulus_gpa": 18.981, "electronic_dielectric_constant": 2.133, "hse06_gap_between_levels_at_gamma_ev": 7.267, "failures": [], "structure_from_the_learned_potential": {"cubic_cell_side_angstrom": 11.331, "positions_angstrom": {"B": [[8.078, 11.293, 3.769], [0.375, 1.209, 7.479], [10.637, 11.031, 3.384], [0.746, 2.715, 0.856], [9.913, 8.789, 5.396], [6.079, 9.47, 3.813], [5.919, 8.844, 8.256], [10.292, 4.581, 9.507], [7.669, 0.214, 10.443], [0.757, 5.624, 5.145]], "O": [[0.353, 6.273, 6.293], [6.108, 6.173, 5.059], [9.752, 7.915, 4.358], [2.391, 0.573, 10.537], [11.246, 0.062, 4.552], [2.951, 2.397, 5.571], [4.242, 4.491, 1.148], [4.347, 4.503, 5.561], [2.733, 9.765, 2.526], [7.117, 3.032, 9.39], [5.106, 8.035, 8.995], [0.88, 0.058, 6.952], [6.471, 8.202, 3.482], [0.717, 1.542, 8.754], [9.785, 4.543, 6.576], [7.255, 11.234, 9.181], [4.741, 0.443, 9.68], [11.154, 9.174, 5.857], [2.653, 4.155, 7.601], [7.981, 1.263, 4.207], [8.841, 4.494, 1.895], [9.364, 7.126, 7.357], [6.959, 10.508, 3.743], [6.743, 2.915, 2.595], [0.159, 5.901, 3.949], [6.979, 1.144, 11.183], [2.455, 6.316, 0.996], [6.773, 3.971, 0.365], [6.275, 4.245, 7.266], [0.272, 1.782, 11.317], [5.477, 10.079, 7.805], [5.407, 1.686, 4.619], [11.299, 10.754, 10.118], [4.771, 9.688, 4.221], [3.735, 2.95, 3.082], [9.942, 3.391, 8.922], [2.045, 2.954, 1.095], [10.047, 4.826, 10.818], [4.387, 5.411, 9.196], [5.901, 1.518, 7.58], [9.493, 9.51, 8.637], [8.807, 10.962, 10.877], [6.965, 3.718, 4.938], [1.759, 4.711, 5.168], [8.799, 9.245, 6.072], [7.17, 8.392, 7.996], [9.284, 10.855, 3.276], [2.782, 7.313, 9.92], [11.152, 3.489, 1.488], [0.113, 10.708, 2.321], [9.882, 8.647, 11.047], [4.873, 6.812, 0.085], [1.998, 4.827, 10.107], [2.231, 9.995, 5.168], [0.345, 6.755, 10.854], [10.414, 7.18, 1.853], [10.843, 5.561, 8.733], [4.424, 6.642, 2.794], [3.632, 2.823, 9.601], [10.86, 2.043, 6.786], [0.941, 8.838, 0.799], [0.786, 8.384, 3.382], [8.286, 2.448, 7.125], [6.714, 5.668, 2.539], [8.96, 2.604, 0.097], [4.288, 1.876, 0.601], [3.258, 0.533, 3.77]], "Si": [[2.901, 3.961, 6.025], [3.594, 3.055, 1.488], [6.787, 2.347, 4.106], [8.702, 8.598, 7.564], [10.412, 5.911, 7.221], [11.02, 7.84, 0.495], [1.861, 6.302, 10.8], [4.361, 6.913, 9.857], [1.18, 9.47, 2.245], [10.915, 7.304, 3.391], [5.91, 6.684, 3.508], [0.744, 10.486, 5.621], [0.835, 0.785, 10.179], [9.768, 3.843, 0.746], [6.871, 2.823, 7.822], [9.875, 9.982, 10.14], [3.754, 1.44, 10.45], [5.938, 4.691, 5.731], [3.839, 1.906, 4.298], [3.294, 10.279, 3.964], [9.748, 3.096, 7.328], [4.036, 6.091, 1.308], [7.232, 4.299, 1.895], [7.42, 2.694, 10.932], [5.8, 0.178, 8.509], [3.19, 4.296, 9.123]]}}, "structure_relaxed_by_dft": {"cubic_cell_side_angstrom": 11.359, "positions_angstrom": {"B": [[8.092, 11.316, 3.779], [0.378, 1.216, 7.494], [10.665, 11.06, 3.384], [0.743, 2.718, 0.866], [9.947, 8.808, 5.412], [6.093, 9.488, 3.818], [5.933, 8.867, 8.294], [10.335, 4.588, 9.53], [7.69, 0.222, 10.469], [0.77, 5.645, 5.16]], "O": [[0.338, 6.287, 6.305], [6.123, 6.178, 5.06], [9.796, 7.929, 4.374], [2.396, 0.577, 10.56], [11.295, 0.051, 4.546], [2.96, 2.41, 5.584], [4.243, 4.499, 1.155], [4.366, 4.511, 5.586], [2.731, 9.811, 2.525], [7.121, 3.023, 9.412], [5.14, 8.036, 9.034], [0.889, 0.072, 6.954], [6.479, 8.215, 3.488], [0.721, 1.538, 8.774], [9.8, 4.557, 6.601], [7.267, 11.28, 9.203], [4.761, 0.467, 9.71], [11.184, 9.208, 5.868], [2.671, 4.157, 7.624], [7.987, 1.266, 4.204], [8.852, 4.512, 1.879], [9.387, 7.142, 7.394], [6.976, 10.525, 3.766], [6.753, 2.933, 2.602], [0.192, 5.935, 3.953], [6.998, 1.147, 11.221], [2.452, 6.325, 0.995], [6.775, 3.975, 0.362], [6.302, 4.253, 7.284], [0.277, 1.792, 11.337], [5.475, 10.104, 7.855], [5.416, 1.706, 4.628], [11.325, 10.788, 10.144], [4.778, 9.704, 4.209], [3.735, 2.954, 3.091], [9.966, 3.402, 8.942], [2.041, 2.964, 1.108], [10.113, 4.822, 10.85], [4.396, 5.417, 9.226], [5.911, 1.52, 7.59], [9.515, 9.529, 8.668], [8.828, 10.987, 10.894], [6.985, 3.723, 4.956], [1.776, 4.734, 5.2], [8.831, 9.251, 6.094], [7.188, 8.43, 8.012], [9.308, 10.884, 3.308], [2.794, 7.32, 9.943], [11.163, 3.475, 1.505], [0.102, 10.738, 2.307], [9.917, 8.676, 11.079], [4.877, 6.822, 0.094], [1.998, 4.838, 10.128], [2.243, 10.018, 5.175], [0.348, 6.776, 10.874], [10.455, 7.199, 1.854], [10.885, 5.569, 8.749], [4.434, 6.649, 2.798], [3.633, 2.832, 9.637], [10.889, 2.059, 6.809], [0.951, 8.857, 0.796], [0.783, 8.427, 3.38], [8.306, 2.452, 7.149], [6.722, 5.68, 2.538], [8.971, 2.621, 0.089], [4.288, 1.882, 0.611], [3.274, 0.533, 3.79]], "Si": [[2.916, 3.972, 6.044], [3.59, 3.065, 1.497], [6.8, 2.357, 4.111], [8.724, 8.617, 7.59], [10.434, 5.928, 7.242], [11.056, 7.859, 0.491], [1.863, 6.315, 10.823], [4.377, 6.923, 9.888], [1.18, 9.508, 2.237], [10.955, 7.328, 3.394], [5.921, 6.695, 3.512], [0.755, 10.514, 5.631], [0.837, 0.79, 10.203], [9.792, 3.849, 0.747], [6.885, 2.823, 7.84], [9.903, 10.008, 10.168], [3.761, 1.448, 10.484], [5.958, 4.7, 5.748], [3.845, 1.913, 4.31], [3.304, 10.304, 3.967], [9.768, 3.106, 7.348], [4.034, 6.1, 1.312], [7.242, 4.312, 1.889], [7.426, 2.698, 10.957], [5.809, 0.186, 8.532], [3.196, 4.304, 9.151]]}}, "run_times": ["melt and quench on the learned potential PET-MAD-S 1.6 (with VASP's single points, to correct its pressure) (103 atoms): 7,369 s on 4 vCPUs (AMD EPYC).", "r²SCAN+rVV10 relaxation in VASP, 6 runs (98 to 103 atoms): 267 to 592 s each on 16 vCPUs (AMD EPYC, Intel Xeon).", "r²SCAN response to a field in VASP, 4 runs (98 to 103 atoms): 655 to 1,531 s each on 16 vCPUs (AMD EPYC, Intel Xeon).", "r²SCAN response to a field in VASP (again, by damped steps, as the Born charges had missed their sum rule), 3 runs (98 to 103 atoms): 1,503 to 2,003 s each on 16 vCPUs (AMD EPYC, Intel Xeon).", "r²SCAN+rVV10 force constants in VASP, 4 runs (98 to 103 atoms): 392 to 739 s each on 16 vCPUs (AMD EPYC, Intel Xeon).", "r²SCAN+rVV10 elastic constants in VASP, 6 runs (98 to 103 atoms): 740 to 1,042 s each on 16 vCPUs (AMD EPYC, Intel Xeon).", "HSE06 levels in VASP, 4 runs (98 to 103 atoms): 130 to 225 s each on 16 vCPUs (AMD EPYC).", "r²SCAN optical spectrum in VASP, 4 runs (98 to 103 atoms): 430 to 717 s each on 16 vCPUs (AMD EPYC, Intel Xeon).", "melt and quench on the learned potential PET-MAD-S 1.6, 5 runs (98 to 103 atoms): 2,999 to 7,600 s each on 4 vCPUs (AMD EPYC, Intel Xeon)."]}